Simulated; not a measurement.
{"formula": "Ti2TaGe2", "space_group": "P4/mbm", "property": "optical response and colour of a metal", "method": {"name": "r²SCAN", "program": "dft", "known_error": "In our tests on 21 metals, its reflectance near 633 nm missed the measured one by 4 percentage points in the median, but by 19 to 28 in copper, TiN and AuAl₂, and in an earlier test by 38 in VN."}, "notes": ["The spectrum is that of independent particles, without local fields or spin–orbit coupling. The free electrons' damping isn't calculated, but taken as 0.1 eV. The transitions between bands are smeared by 0.1 eV, and their lifetimes, which would smooth peaks and dips, are left out.", "A reflectance is a flat surface's at normal incidence, and the colour is that of its mirror reflection in daylight. They and ε are means over polarisations. The film is free-standing and has that mean ε, and the sunlight is AM1.5G. The sphere is far smaller than the wavelength, and a value for a range is a mean over photon energy.", "The lowest plasmon is taken as the first energy at which ε₁ rises through zero with an ε₂ under 2, or under 5 if that zero is sharp. The strongest peak of energy loss can lie far higher. Over 8 eV ε₁ often grazes zero, so the plasmon can be many eV wide, and another zero could have counted. Its energy hasn't been tested against measurement."], "structure": {"cell": {"a": 6.8, "c": 3.463}, "sites": [["Ti", "4g", 0.1705, 0.6705, 0], ["Ta", "2b", 0, 0, 0.5], ["Ge", "4h", 0.3688, 0.8688, 0.5]], "relaxed_in": "r²SCAN", "starting_structure": "a calculated one from the Open Quantum Materials Database"}, "values": {"unscreened_plasma_energy_of_free_electrons_eV": 3.37, "least_unscreened_plasma_energy_over_polarisations_eV": 3.13, "polarisation_of_plasmon_and_onset": "along c", "lowest_plasmon_eV": 19.4, "interband_onset_eV": null, "reflectance_percent": {"450 nm": 47, "550 nm": 50, "633 nm": 49, "650 nm": 50}, "permittivity_at_633_nm": {"ε1": 3.9, "ε2": 18}, "interband_ε2": {"0.5 eV": 53, "0.75 eV": 31, "1 eV": 35, "1.25 eV": 31, "1.5 eV": 26, "2 eV": 18, "3 eV": 15, "5 eV": 10}, "colour_CIELAB": {"L*": 76, "a*": 0, "b*": 3, "C*": 3}, "sunlight_absorbed_by_an_opaque_piece_percent": 46, "daylight_through_a_10_nm_film_percent": 25, "width_of_hyperbolic_range_eV": 0.0, "absorption_of_a_small_sphere_in_water_um2_per_um3": {"400 to 700 nm": 14, "700 to 1350 nm": 5.1}, "mean_interband_ε2_from_800_to_2500_nm": 33}, "ground_state": {"method": "r²SCAN", "program": "dft", "energy_above_hull_meV_per_atom": 0, "magnetic_order": "none"}, "notes_on_the_results": {"notes": ["The free electrons' plasma energy is 3.37 eV (3.1 across c and 3.8 along c). The plasmon is given for light polarised along c, where the crystal conducts best. That polarisation's ε₁ first rises through zero at 0.80 eV, but with an ε₂ of 24 that is too damped to count as a plasmon. The lowest zero that is sharp, or has little loss, is the plasmon at 19.40 eV.", "Up to 8 eV, the mean ε₂ of the transitions between bands has a local peak of 16 at 5.9 eV. For light polarised along c, the ε₂ of the transitions between bands is already over 1 at 0.3 eV, the lowest energy that is looked at, so no onset is given. A clear window, in which it stays under 1 just above the plasmon, is looked for only where the plasmon lies under 5 eV.", "The absorption of a small sphere of it in water has no strong, clear peak between 0.5 and 5 eV, but rises to 40 μm² per μm³ by 5 eV. The sphere's plasmon needs ε₁ near −3.5 and a small ε₂.", "From 1.41 eV to 1.84 eV, ε₁ is negative for one polarisation and positive for another, and that is the widest of several such stretches. But to count as hyperbolic it has to be larger in size than ε₂ in both, and no such range is 0.05 eV wide. Within that stretch it comes nearest at 1.64 eV, where ε is −3.1 + 23i across c and 5.6 + 19i along c."]}, "run_times": {"this_property": ["r²SCAN single point with independent-particle optics (10 atoms, 400 k-points, 79 empty bands): 18 min on 4 vCPUs (AMD EPYC)."]}}